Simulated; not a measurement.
{"formula": "YMgCo", "space_group": "P-62m", "property": "magnetic ground state among collinear orders", "method": {"name": "r²SCAN", "program": "dft", "known_error": "On metals of V to Ni other than oxides and halides in our tests, it told rightly whether a magnet has a net moment or is an antiferromagnet in 82 of 96, made strong magnets' net moments 14% too large on average, and gave moments to 13 of 22 that have no magnetic order. Its competing phases and elements may have used any of our builds. Put on one zero, their energies agreed within 0.13 meV per atom in nine of ten, but about one magnetic run in fifty ended in another state."}, "notes": ["The moments are spins alone, and a site's is that within a sphere whose radius is about 0.4 of its atom's shortest bond.", "A label such as Co1 counts that element's sites, in the structure's order.", "r²SCAN puts the magnetic metals Cr, Fe and Co too low in energy beside many of their compounds, so one that has been made can seem unstable, most of all where that element is among its competing phases.", "Plain r²SCAN's moments in the antiferromagnetic metals that we tested were about right where the measured ones are large, but 1 to 2 μB too high where those are about 2 μB or less. Plain r²SCAN also gives moments, small or large, to many metals that have no magnetic order."], "caution": "Some of these results are doubtful; see the notes after them.", "values": {"magnetic_order": "antiferromagnetic", "kind_of_order_is_decided_in_this_method": true, "net_moment_μB_per_formula_unit": 0.0, "site_moments_μB": {"Y": [0.1, -0.1, 0.02, -0.02], "Mg": [0.04, -0.04, 0.0], "Co1": [1.39, -1.39], "Co2": [1.54, -1.54]}, "list_of_orders": [{"order": "spins opposed in none of the Co1–Co1 pairs at 3.91 Å, none of the Co2–Co2 pairs at 4.24 Å and all of the Co1–Co2 pairs at 4.67 Å", "energy_meV_per_magnetic_atom": -52}, {"order": "the ground state's order (spins opposed in none of the Co1–Co1 pairs at 3.91 Å, 2/3 of the Co2–Co2 pairs at 4.24 Å and 2/3 of the Co1–Co2 pairs at 4.67 Å)", "energy_meV_per_magnetic_atom": -50}, {"order": "spins opposed in none of the Co1–Co1 pairs at 3.91 Å, 2/3 of the Co2–Co2 pairs at 4.24 Å and 1/3 of the Co1–Co2 pairs at 4.67 Å", "energy_meV_per_magnetic_atom": -21}, {"order": "parallel spins", "energy_meV_per_magnetic_atom": 0}, {"order": "spins opposed in all of the Co1–Co1 pairs at 3.91 Å, 1/3 of the Co2–Co2 pairs at 4.24 Å and half of the Co1–Co2 pairs at 4.67 Å", "energy_meV_per_magnetic_atom": 48}]}, "structure": {"cell": {"a": 7.42, "c": 3.888}, "sites": [["Y", "3f", 0.4116, 0, 0], ["Mg", "3g", 0.7576, 0, 0.5], ["Co", "1a", 0, 0, 0], ["Co", "2d", "1/3", "2/3", 0.5]], "relaxed_in": "r²SCAN", "starting_structure": "a calculated one from the Alexandria database"}, "ground_state": {"method": "r²SCAN", "program": "dft", "energy_above_hull_meV_per_atom": 129}, "notes_on_the_results": {"notes": ["By their coarse meshes of k-points, the list's energies can be several meV off.", "Another structure of this formula, one from Alexandria in space group Cmcm, lies 115 meV per atom below the crystal.", "Spins are parallel out to 3.89 Å, and opposed in 2/3 of the Co2–Co2 pairs at 4.28 Å and in 2/3 of the Co1–Co2 pairs at 4.70 Å. The spins form alternating (110) layers, 3.7 Å apart.", "This is the lowest state found from 11 collinear starts. The list's distances and energies, per Co, are from rougher runs with fewer k-points, on the structure relaxed from parallel spins. With the two compared states relaxed and with the full k-points, this state lies 65 meV per Co below parallel spins. The order that is lowest in the list ends 12.5 meV per Co above this one. The list leaves out further states, from −8.0 up.", "In its magnetic order, a distortion strains the crystal by up to 1.0% and shifts atoms by up to 0.10 Å, which is averaged out in the structure that is given."]}}